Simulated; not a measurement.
{"formula": "Mg2MoPd9", "space_group": "P4/mmm", "property": "orbital make-up of the electronic states", "method": {"name": "r²SCAN, with Löwdin's projections of the states", "program": "our DFT code", "known_error": "In our tests on 61 crystals, our DFT code and VASP agreed within 0.05 eV on a centre and 1 point on a share nine times in ten, but another choice of orbitals often changes a share by 10 to 60% of itself, and typically moves a centre by 0.1 eV, or by 0.3 for an early metal's d and 0.7 for a metal's p."}, "notes": ["Our DFT code projects the states on free atoms' orbitals, made orthogonal by Löwdin's method, and our own script averages over energy, so counts and shares are approximate.", "A shell's centre is the mean energy of the middle 80% of its filled states, over all its element's atoms, and its marks are the means around their 10% and 90% points. Its count includes its share of the bonds, so a formally empty shell has one too.", "Energies are from the Fermi level, and states are counted down to −12 eV, or −17 for Mo 4d. A shell may have gaps between its marks, so its centre is a mean and needn't be a level. Weight in a distant band can pull a mark far out, and the centre too.", "Densities of states are of both spins, and are converged to about 5%, except beside narrow peaks and in dips. Those at the Fermi level are averaged over about 0.1 eV, so beside a steep edge they take in its tail.", "The rest of the states lies in shells that aren't named, such as most elements' outer s, or in no orbital, as between the atoms. Most metals' empty p shells aren't projected on, so their neighbours' counts and shares take in part of that weight."], "structure": {"cell": {"a": 3.906, "c": 11.859}, "sites": [["Mg", "2g", 0, 0, 0.3364], ["Mo", "1a", 0, 0, 0], ["Pd", "1c", 0.5, 0.5, 0], ["Pd", "2e", 0, 0.5, 0.5], ["Pd", "2h", 0.5, 0.5, 0.329], ["Pd", "4i", 0, 0.5, 0.1592]], "relaxed_in": "r²SCAN", "starting_structure": "a calculated one from the Alexandria database"}, "values": {"filled_shells": {"Mo 4d": {"electrons_per_atom": 5.0, "centre_eV": -3.13, "lower_mark_eV": -5.4, "upper_mark_eV": -0.4}, "Pd 4d": {"electrons_per_atom": 9.4, "centre_eV": -2.81, "lower_mark_eV": -4.8, "upper_mark_eV": -0.9}}, "states_at_the_fermi_level_per_eV_per_atom": 0.64, "mean_states_per_eV_per_atom_in_ranges_from_the_fermi_level": {"−1.5 to 0 eV": 1.14, "−0.3 to 0 eV": 0.92, "0 to 0.3 eV": 0.53, "0 to 1.5 eV": 0.53}, "shares_at_the_fermi_level_percent": {"Pd 4d": 66, "Mo 4d": 17, "the rest": 17}, "states_at_the_fermi_level_per_eV_per_atom_of_its_element": {"Mo 4d": 1.28, "Pd 4d": 0.56}}, "ground_state": {"method": "r²SCAN", "program": "our DFT code", "energy_above_hull_meV_per_atom": 12, "magnetic_order": "none"}, "notes_on_the_results": {"notes": ["Within 1.5 eV of the Fermi level the density of states, per eV and atom and averaged over about 0.1 eV, is highest (1.96) at the lower end of that range. Within 1.5 eV of the Fermi level it is lowest (0.37) at the upper end of that range."]}, "run_times": {"this_property": ["Our DFT code, r²SCAN single point with density of states (12 atoms, 243 k-points, 1,734-point k-mesh for the density of states): 14 s on 16 vCPUs (AMD EPYC)."]}}